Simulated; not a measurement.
{"formula": "C13H21Cl2Ir", "space_group": "P-1", "property": "electric field gradients and quadrupole couplings", "method": {"name": "r²SCAN+rVV10", "program": "dft", "known_error": "These runs use's own PAW data, which differ from the ground state's."}, "notes": ["The gradients are for atoms at rest. Vzz is the tensor's principal value of largest size. A coupling is the size of eQVzz/h, for the isotope's tabulated quadrupole moment Q (Stone, IAEA, INDC(NDS)-0833, 2021). A site's number counts its element's sites in the structure's order.", "Spin–orbit coupling is left out, which can move the gradients at and beside Ir. In our tests it moved some heavy elements' by next to nothing, and Bi's in Bi₂Se₃ by over half.", "Our tests had no ²H. Where water or a CH₃, NH₃ or NH₄ group turns, a measured coupling is an average, and can be far smaller.", "The remaining notes are on the crystal's structure and ground state.", "In a crystal of molecules, the gap in r²SCAN+rVV10 was typically 35 to 45% narrower than by G₀W₀ in our tests.", "With spin–orbit coupling a gap in r²SCAN+rVV10 is usually too narrow, so it needn't be nearer the real one than the gap without."], "caution": "Some of these results are doubtful; see the notes after them.", "structure": {"cell": {"a": 8.286, "b": 8.986, "c": 9.551, "alpha": 103.03, "beta": 98.6, "gamma": 100.56}, "sites": [["Ir", "2i", 0.1859, 0.1013, 0.1521], ["C", "2i", 0.0302, 0.2225, 0.4886], ["C", "2i", 0.0518, 0.4225, 0.2521], ["C", "2i", 0.1956, 0.3438, 0.2495], ["C", "2i", 0.2209, 0.2702, 0.5044], ["C", "2i", 0.2495, 0.3969, 1.0029], ["C", "2i", 0.2706, 0.2692, 0.3572], ["C", "2i", 0.2854, 0.3331, 0.1324], ["C", "2i", 0.2898, 0.437, 0.6041], ["C", "2i", 0.294, 0.1566, 0.5791], ["C", "2i", 0.4142, 0.22, 0.3039], ["C", "2i", 0.4186, 0.2537, 0.1638], ["C", "2i", 0.4604, 0.8548, 0.6268], ["C", "2i", 0.4587, 0.7797, 0.9308], ["H", "2i", 0.0176, 0.8958, 0.5829], ["H", "2i", 0, 0.2224, 0.5962], ["H", "2i", 0.0361, 0.6996, 0.5567], ["H", "2i", 0.0473, 0.4877, 0.1687], ["H", "2i", 0.0676, 0.6618, 0.7697], ["H", "2i", 0.0652, 0.5057, 0.3579], ["H", "2i", 0.1226, 0.3436, 0.9398], ["H", "2i", 0.2399, 0.152, 0.676], ["H", "2i", 0.2395, 0.5246, 0.5595], ["H", "2i", 0.2617, 0.5237, 0.0398], ["H", "2i", 0.2564, 0.4428, 0.7113], ["H", "2i", 0.2615, 0.0385, 0.5061], ["H", "2i", 0.3373, 0.3747, 0.9305], ["H", "2i", 0.3495, 0.6816, 0.9021], ["H", "2i", 0.3862, 0.7753, 0.5239], ["H", "2i", 0.3745, 0.8842, 0.6992], ["H", "2i", 0.4263, 0.4685, 0.6199], ["H", "2i", 0.4296, 0.1932, 0.6153], ["H", "2i", 0.4127, 0.8829, 0.9192], ["H", "2i", 0.4795, 0.0381, 0.3966], ["H", "2i", 0.4872, 0.2018, 0.9536], ["Cl", "2i", 0.1196, 0.9815, 0.8858], ["Cl", "2i", 0.1958, 0.8465, 0.186]], "relaxed_in": "r²SCAN+rVV10", "starting_structure": "a measured one from the Crystallography Open Database"}, "values": {"sites": {"Ir": {"Vzz_1e21_V_per_m2": 23.5, "asymmetry": 0.85, "Vzz_axis": "at 38° to its shortest bond (to C)", "isotope": "191Ir", "quadrupole_coupling_size_MHz": 464, "highest_NQR_line_MHz": 258}, "C1": {"Vzz_1e21_V_per_m2": 0.87, "asymmetry": 0.38}, "C2": {"Vzz_1e21_V_per_m2": 1.17, "asymmetry": 0.34}, "C3": {"Vzz_1e21_V_per_m2": 3.38, "asymmetry": 0.17}, "C4": {"Vzz_1e21_V_per_m2": 0.87, "asymmetry": 0.57}, "C5": {"Vzz_1e21_V_per_m2": 1.11, "asymmetry": 0.34}, "C6": {"Vzz_1e21_V_per_m2": 2.31, "asymmetry": 0.44}, "C7": {"Vzz_1e21_V_per_m2": 3.22, "asymmetry": 0.09}, "C8": {"Vzz_1e21_V_per_m2": 0.51, "asymmetry": 0.24}, "C9": {"Vzz_1e21_V_per_m2": 0.79, "asymmetry": 0.29}, "C10": {"Vzz_1e21_V_per_m2": 3.44, "asymmetry": 0.23}, "C11": {"Vzz_1e21_V_per_m2": 3.11, "asymmetry": 0.16}, "C12": {"Vzz_1e21_V_per_m2": 1.2, "asymmetry": 0.52}, "C13": {"Vzz_1e21_V_per_m2": 1.02, "asymmetry": 0.54}, "H1": {"Vzz_1e21_V_per_m2": 2.67, "asymmetry": 0.03, "isotope": "2H", "quadrupole_coupling_size_MHz": 0.185, "highest_NQR_line_MHz": 0.14}, "H2": {"Vzz_1e21_V_per_m2": 2.59, "asymmetry": 0.03, "isotope": "2H", "quadrupole_coupling_size_MHz": 0.179, "highest_NQR_line_MHz": 0.136}, "H3": {"Vzz_1e21_V_per_m2": 2.77, "asymmetry": 0.03, "isotope": "2H", "quadrupole_coupling_size_MHz": 0.191, "highest_NQR_line_MHz": 0.145}, "H4": {"Vzz_1e21_V_per_m2": 2.67, "asymmetry": 0.06, "isotope": "2H", "quadrupole_coupling_size_MHz": 0.185, "highest_NQR_line_MHz": 0.141}, "H5": {"Vzz_1e21_V_per_m2": 2.66, "asymmetry": 0.03, "isotope": "2H", "quadrupole_coupling_size_MHz": 0.184, "highest_NQR_line_MHz": 0.139}, "H6": {"Vzz_1e21_V_per_m2": 2.73, "asymmetry": 0.04, "isotope": "2H", "quadrupole_coupling_size_MHz": 0.188, "highest_NQR_line_MHz": 0.143}, "H7": {"Vzz_1e21_V_per_m2": 2.55, "asymmetry": 0.03, "isotope": "2H", "quadrupole_coupling_size_MHz": 0.177, "highest_NQR_line_MHz": 0.134}, "H8": {"Vzz_1e21_V_per_m2": 2.63, "asymmetry": 0.03, "isotope": "2H", "quadrupole_coupling_size_MHz": 0.181, "highest_NQR_line_MHz": 0.137}, "H9": {"Vzz_1e21_V_per_m2": 2.72, "asymmetry": 0.03, "isotope": "2H", "quadrupole_coupling_size_MHz": 0.188, "highest_NQR_line_MHz": 0.142}, "H10": {"Vzz_1e21_V_per_m2": 2.6, "asymmetry": 0.04, "isotope": "2H", "quadrupole_coupling_size_MHz": 0.179, "highest_NQR_line_MHz": 0.136}, "H11": {"Vzz_1e21_V_per_m2": 2.69, "asymmetry": 0.03, "isotope": "2H", "quadrupole_coupling_size_MHz": 0.186, "highest_NQR_line_MHz": 0.141}, "H12": {"Vzz_1e21_V_per_m2": 2.64, "asymmetry": 0.02, "isotope": "2H", "quadrupole_coupling_size_MHz": 0.182, "highest_NQR_line_MHz": 0.138}, "H13": {"Vzz_1e21_V_per_m2": 2.72, "asymmetry": 0.05, "isotope": "2H", "quadrupole_coupling_size_MHz": 0.188, "highest_NQR_line_MHz": 0.143}, "H14": {"Vzz_1e21_V_per_m2": 2.7, "asymmetry": 0.02, "isotope": "2H", "quadrupole_coupling_size_MHz": 0.187, "highest_NQR_line_MHz": 0.141}, "H15": {"Vzz_1e21_V_per_m2": 2.68, "asymmetry": 0.03, "isotope": "2H", "quadrupole_coupling_size_MHz": 0.185, "highest_NQR_line_MHz": 0.14}, "H16": {"Vzz_1e21_V_per_m2": 2.67, "asymmetry": 0.05, "isotope": "2H", "quadrupole_coupling_size_MHz": 0.185, "highest_NQR_line_MHz": 0.141}, "H17": {"Vzz_1e21_V_per_m2": 2.68, "asymmetry": 0.03, "isotope": "2H", "quadrupole_coupling_size_MHz": 0.185, "highest_NQR_line_MHz": 0.14}, "H18": {"Vzz_1e21_V_per_m2": 2.7, "asymmetry": 0.03, "isotope": "2H", "quadrupole_coupling_size_MHz": 0.187, "highest_NQR_line_MHz": 0.141}, "H19": {"Vzz_1e21_V_per_m2": 2.72, "asymmetry": 0.03, "isotope": "2H", "quadrupole_coupling_size_MHz": 0.188, "highest_NQR_line_MHz": 0.142}, "H20": {"Vzz_1e21_V_per_m2": 2.72, "asymmetry": 0.03, "isotope": "2H", "quadrupole_coupling_size_MHz": 0.188, "highest_NQR_line_MHz": 0.143}, "H21": {"Vzz_1e21_V_per_m2": 2.7, "asymmetry": 0.02, "isotope": "2H", "quadrupole_coupling_size_MHz": 0.186, "highest_NQR_line_MHz": 0.141}, "Cl1": {"Vzz_1e21_V_per_m2": -16.4, "asymmetry": 0.49, "isotope": "35Cl", "quadrupole_coupling_size_MHz": 32.3, "highest_NQR_line_MHz": 16.8}, "Cl2": {"Vzz_1e21_V_per_m2": 19.0, "asymmetry": 0.06, "isotope": "35Cl", "quadrupole_coupling_size_MHz": 37.6, "highest_NQR_line_MHz": 18.8}}}, "ground_state": {"method": "r²SCAN+rVV10", "program": "dft", "energy_above_hull_meV_per_atom": 65, "magnetic_order": "none"}, "notes_on_the_results": {"notes": ["By Löwdin's projections in the DFT code, Ir's d orbitals hold 7.65 electrons, and dxy + dx²−y² − (dxz + dyz)/2 − dz² is +0.59, with z along the axis of Vzz. These counts move charge from anions to cations, so they compare only between sites with like neighbours, and to about 0.03 electron. A positive imbalance makes Vzz more positive, but uneven p orbitals, which aren't counted, often outweigh it.", "The gradient at Ir is less sure than the known error says.", "Where the asymmetry is near 1, Vzz's sign and axis say little."]}, "run_times": {"this_property": ["r²SCAN+rVV10 single point with electric field gradients (74 atoms, 60 k-points): 98 s on 4 vCPUs (Intel Xeon).", "r²SCAN+rVV10 single point (74 atoms, 60 k-points): 43 s on 16 vCPUs (AMD EPYC).", "Together these used 18 vCPU-minutes."]}}